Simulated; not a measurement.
{"formula": "Y4Fe4Co12B3C", "space_group": "P-6m2", "property": "plasma frequency and Fermi velocity", "method": {"name": "r²SCAN", "program": "The DFT code and BoltzTraP2 26.3.1", "known_error": "In our tests on 28 metals, its plasma frequencies missed the measured ones by 13% in the median and were mostly too high, most of all in the magnets Fe and FeSn, at 1.7 and 2.6 times the measured."}, "notes": ["BoltzTraP2 interpolated the bands from 1664 irreducible k-points. The sums over the Fermi surface are at 300 K, without spin–orbit coupling. The plasma frequency is Drude's, unscreened. All electrons are taken to have one mean free path λ, which isn't calculated. Correlations that make electrons heavier are left out.", "These are the figures of the magnetic order that is given, and can change much with that order.", "The remaining notes are on the crystal's structure and ground state.", "r²SCAN puts the magnetic metals Cr, Fe and Co too low in energy beside many of their compounds, so one that has been made can seem unstable, most of all where that element is among its competing phases.", "r²SCAN can give a metal moments that are too large, or that the real one lacks, and can choose the wrong order."], "caution": "The crystal's structure or ground state is in some doubt; see the notes after the results.", "structure": {"cell": {"a": 5.065, "c": 13.483}, "sites": [["Y", "1a", 0, 0, 0], ["Y", "1b", 0, 0, 0.5], ["Y", "2g", 0, 0, 0.2524], ["Fe", "2h", "1/3", "2/3", 0.2533], ["Fe", "2i", "2/3", "1/3", 0.2515], ["Co", "6n", 0.4999, 0.5001, 0.1075], ["Co", "6n", 0.5021, 0.4979, 0.3979], ["B", "1c", "1/3", "2/3", 0], ["B", "1d", "1/3", "2/3", 0.5], ["B", "1e", "2/3", "1/3", 0], ["C", "1f", "2/3", "1/3", 0.5]], "relaxed_in": "r²SCAN", "starting_structure": "a calculated one from the Materials Project"}, "values": {"plasma_frequency_eV": 2.07, "rms_fermi_velocity_1e5_m_per_s": 1.51, "resistivity_times_mean_free_path_1e-16_ohm_m2": 21.4, "lowest_plasma_frequency_eV": 2.04, "highest_plasma_frequency_eV": 2.13, "resistivity_times_mean_free_path_along_best_axis_1e-16_ohm_m2": 20.8, "resistivity_times_mean_free_path_along_worst_axis_1e-16_ohm_m2": 22.8}, "ground_state": {"method": "r²SCAN", "program": "dft", "energy_above_hull_meV_per_atom": 106, "magnetic_order": "antiferromagnetic", "kind_of_order_is_decided_in_this_method": false}, "notes_on_the_results": {"notes": ["The plasma frequency is 2.04 eV in the ab plane and 2.13 along c, with a root mean square of 2.07. On their own k-mesh, these sums have 0.90 states per eV and atom at the Fermi level.", "The resistivity times λ is 20.8 × 10⁻¹⁶ Ω m² in the ab plane and 22.8 along c, with a harmonic mean of 21.4.", "The remaining notes are on the crystal's structure and ground state.", "The magnetic order is undecided, since the lowest states are too close to rank with confidence."]}, "run_times": {"this_property": ["r²SCAN single point with band energies, 21 runs (24 atoms, 400 k-points, spin-polarised): from 82 s to 5.6 min (both of those: bands at 160 k-points) on 16 vCPUs, summing to 73 min.", "BoltzTraP2, band interpolation and Boltzmann transport, 5 runs (24 atoms): from 4 s (28 bands, 43 irreducible k-points) to 30 s (30 bands, 1,664 irreducible k-points) on 4 vCPUs (AMD EPYC), summing to 52 s.", "Together these used 20 vCPU-hours."]}}